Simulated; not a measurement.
{"formula": "Cd8Te7Se", "space_group": "F-43m", "property": "infrared spectrum", "method": {"name": "r²SCAN+rVV10, from the harmonic vibrations at Γ and the Born charges, with the response to a field in r²SCAN", "program": "dft", "known_error": "In our tests of r²SCAN on 200 measured infrared and Raman lines of 41 crystals, half of the frequencies were within 1.6% and nine in ten within 7%, soft ones worst, but no intensity was compared with a measurement."}, "notes": ["By symmetry, the optical modes are 3A1 + 3E, seen in Raman spectra alone; 8T2, seen in both Raman and infrared spectra; and 4T1, seen in neither.", "Only a few kinds of bond are examined in naming a mode's motion, so it may also stretch others.", "The lines are at their harmonic, transverse frequencies. Stability away from Γ wasn't calculated. Intensities are areas, averaged over directions and for a mole of the formula as it's written. A relative one has the largest as 100, and is null where symmetry forbids the line. Only the main shares of the kinetic energy are given.", "The values leave out spin–orbit coupling.", "The remaining notes are on the crystal's structure and ground state.", "Without spin–orbit coupling, a narrow gap in r²SCAN+rVV10 of a compound of Sb, Te, Hg or Tl can be too wide as well as too narrow.", "With spin–orbit coupling a gap in r²SCAN+rVV10 is usually too narrow, so it needn't be nearer the real one than the gap without."], "caution": "The crystal's structure or ground state is in some doubt; see the notes after the results.", "values": {"infrared_active_lines": 8, "strongest_line_cm-1": 141, "its_intensity_km_per_mol": 1447, "total_intensity_km_per_mol": 2035, "highest_polar_longitudinal_frequency_cm-1": 174, "lines": [{"frequency_cm-1": 27, "symmetry": "T1", "relative_intensity": null, "raman_active": false, "kinetic_energy": "Cd 53%, Te 47%"}, {"frequency_cm-1": 27, "symmetry": "T2", "relative_intensity": 0, "raman_active": true, "kinetic_energy": "Cd 56%, Te 40%"}, {"frequency_cm-1": 27, "symmetry": "E", "relative_intensity": null, "raman_active": true, "kinetic_energy": "Cd 52%, Te 48%"}, {"frequency_cm-1": 34, "symmetry": "T1", "relative_intensity": null, "raman_active": false, "kinetic_energy": "Cd 61%, Te 39%"}, {"frequency_cm-1": 34, "symmetry": "T2", "relative_intensity": 0, "raman_active": true, "kinetic_energy": "Cd 65%, Te 24%"}, {"frequency_cm-1": 107, "symmetry": "A1", "relative_intensity": null, "raman_active": true, "kinetic_energy": "Cd 60%, Te 40%"}, {"frequency_cm-1": 110, "symmetry": "T2", "relative_intensity": 0, "raman_active": true, "kinetic_energy": "Cd 69%, Te 28%"}, {"frequency_cm-1": 130, "symmetry": "E", "relative_intensity": null, "raman_active": true, "kinetic_energy": "Cd 97%"}, {"frequency_cm-1": 131, "symmetry": "A1", "relative_intensity": null, "raman_active": true, "kinetic_energy": "Cd 100%"}, {"frequency_cm-1": 134, "symmetry": "T2", "relative_intensity": 3, "raman_active": true, "kinetic_energy": "Te 91%"}, {"frequency_cm-1": 141, "symmetry": "T2", "relative_intensity": 100, "raman_active": true, "kinetic_energy": "Te 53%, Cd 47%", "motion": "stretches Cd–Te"}, {"frequency_cm-1": 141, "symmetry": "T1", "relative_intensity": null, "raman_active": false, "kinetic_energy": "Te 56%, Cd 44%", "motion": "stretches Cd–Te"}, {"frequency_cm-1": 147, "symmetry": "E", "relative_intensity": null, "raman_active": true, "kinetic_energy": "Cd 50%, Te 50%", "motion": "stretches Cd–Te"}, {"frequency_cm-1": 148, "symmetry": "T2", "relative_intensity": 17, "raman_active": true, "kinetic_energy": "Te 54%, Cd 46%", "motion": "stretches Cd–Te"}, {"frequency_cm-1": 148, "symmetry": "A1", "relative_intensity": null, "raman_active": true, "kinetic_energy": "Te 60%, Cd 40%", "motion": "stretches Cd–Te"}, {"frequency_cm-1": 152, "symmetry": "T2", "relative_intensity": 3, "raman_active": true, "kinetic_energy": "Te 59%, Cd 40%", "motion": "stretches Cd–Te"}, {"frequency_cm-1": 152, "symmetry": "T1", "relative_intensity": null, "raman_active": false, "kinetic_energy": "Te 58%, Cd 42%", "motion": "stretches Cd–Te"}, {"frequency_cm-1": 162, "symmetry": "T2", "relative_intensity": 18, "raman_active": true, "kinetic_energy": "Se 72%, Cd 25%", "motion": "stretches Cd–Se"}]}, "structure": {"cell": {"a": 12.931}, "sites": [["Cd", "16e", 0.1254, 0.1254, 0.1254], ["Cd", "16e", 0.6201, 0.6201, 0.6201], ["Te", "4a", 0, 0, 0], ["Te", "24g", 0.5011, 0.25, 0.25], ["Se", "4b", 0.5, 0.5, 0.5]], "relaxed_in": "r²SCAN+rVV10", "starting_structure": "an ordered model of a disordered alloy, made by putting other elements into a structure from the Materials Project or the Crystallography Open Database and relaxing it with the learned potential PET-OMat"}, "ground_state": {"method": "r²SCAN+rVV10", "program": "dft", "energy_above_hull_meV_per_atom": 7, "magnetic_order": "none"}, "notes_on_the_results": {"notes": ["The Born charges, as means over directions and each element's atoms, are 2.23 for Cd, −2.18 for Te and −2.53 for Se. A flat surface's strongest phonon polariton, at which the permittivity is −1, lies at 172 cm⁻¹.", "The remaining notes are on the crystal's structure and ground state.", "The ground state's band edges weren't searched for again with spin–orbit coupling, so its gap with that may be too wide."]}, "run_times": {"this_property": ["r²SCAN+rVV10 finite-difference Γ-point phonons with their ground state (16 atoms, 4×4×4 k-mesh): 2.1 min on 16 vCPUs (AMD EPYC).", "r²SCAN DFPT permittivity and Born charges with their ground state (16 atoms, 4×4×4 k-mesh, 6×6×6 k-mesh for the density and further k-points of its own for the field's response): 2.7 min on 16 vCPUs (AMD EPYC).", "Together these used 76 vCPU-minutes."]}}